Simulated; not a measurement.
{"formula": "PbO", "space_group": "P4/nmm", "property": "the electronic and static permittivities, Born charges and optical vibrations at Γ", "method": {"name": "the dielectric response, starting from the crystal as relaxed in B3LYP", "program": "our DFT code", "run_in": "B3LYP", "by_quantity": ["birefringence: B3LYP, of the electrons alone, at long wavelengths; in size", "refractive index: B3LYP, of the electrons alone, at long wavelengths"], "in_general": "Perturbation theory gives the electronic permittivity and, except in most magnets, the Born charges. Where it can't take the ground state's functional, another stands in. Harmonic vibrations give the ions' part. Against measurements, r²SCAN's electronic permittivity was typically 5% off (HSE06's 2%), at worst 31% high or 66% low, and the top frequency 3%. Across 120 crystals, r²SCAN's static permittivity was typically 4% off below 20, and 21% above. Our DFT code gives the electrons' response and force constants. A repeat uses VASP. Our own scripts take slopes where runs give only forces or Berry phases, impose symmetry and sum rules, find the modes, and apply Gonze and Lee's formulas."}, "caution": "Some of these results are doubtful; see the notes after them.", "structure": {"origin_choice": 2, "cell": {"a": 4.046, "c": 6.729}, "sites": [["Pb", "2c", 0.25, 0.25, 0.176], ["O", "2a", 0.75, 0.25, 0]], "relaxed_in": "B3LYP", "starting_structure": "a measured one from the Crystallography Open Database"}, "values": {"electronic_permittivity": 3.84, "static_permittivity": 11.5, "refractive_index": 1.961, "birefringence": 0.221, "lowest_optical_vibration_at_Γ_in_cm⁻¹": 78, "highest_vibration_at_Γ_without_the_longitudinal_shift_in_cm⁻¹": 447, "highest_vibration_at_Γ_with_the_longitudinal_shift_in_cm⁻¹": 482}, "notes_on_the_results": {"notes": ["Our DFT code calculated the response to a field and the vibrations at Γ by perturbation theory in B3LYP, for the relaxed crystal. The field's k-mesh was a little too coarse. So the response is corrected by two thirds of the change that r²SCAN shows from that mesh to a converged one, since HSE06's electronic permittivity changed by about that share in our tests. Uncorrected, its mean is 3.79.", "Electronic permittivity ε∞, with the ions held: 4.13 in the plane of a and b and 3.28 along c, with a mean of 3.84. Well below the gap and above the vibrations, the mean gives a refractive index of 1.961, and the birefringence is 0.221, with the lower index for a field along c.", "Born charges in e, as means over directions: Pb +2.48 (principal values +1.34, +3.05 and +3.05), O −2.48 (principal values −3.05, −3.05 and −1.34).", "Static permittivity, with the ions free and the cell held: 15.3 in the plane of a and b and 3.82 along c, with a mean of 11.5. Of the 7.62 that the ions add to the mean, 7.44 comes from the vibration at 224 cm⁻¹ (kinetic energy 93% O). The polar vibrations' mean frequency, weighted by what each adds and taken over inverse squares, is 226 cm⁻¹.", "Optical vibrations at Γ, without the longitudinal shift, in cm⁻¹: 78 (×2), 144, 224* (×2), 332, 390 (×2), 447*. Those marked * are infrared-active. The lowest one's kinetic energy is 100% Pb, and the highest one's 93% O. With the field that a long polar wave brings, the highest frequency in any direction is 482 cm⁻¹."], "on_the_method": {"caveats": ["Our DFT code calculated the response to a field and the vibrations at Γ by perturbation theory in B3LYP, for the relaxed crystal. The field's k-mesh was a little too coarse. So the response is corrected by two thirds of the change that r²SCAN shows from that mesh to a converged one, since HSE06's electronic permittivity changed by about that share in our tests.", "Its layers, chains or molecules are all but unbound in this functional, so its volume probably depends on where the relaxation stopped."]}}, "run_times": {"this_calculation": ["Our DFT code, B3LYP DFPT Γ-point phonons with their ground state (4 atoms, 128 k-points): 2.1 min on 16 vCPUs (Intel Xeon).", "Our DFT code, B3LYP single point (4 atoms, 36 k-points): 7 s on 16 vCPUs (AMD EPYC).", "Our DFT code, B3LYP DFPT permittivity and Born charges with their ground state (4 atoms, 36 k-points): 41 s on 16 vCPUs (AMD EPYC).", "Our DFT code, r²SCAN DFPT permittivity and Born charges with their ground state, 2 runs (4 atoms): 10 s (36 k-points) and 66 s (128 k-points, 128-point k-mesh for the field's response in a reduced basis, 1,008-point k-mesh for the sum of the electric susceptibility) on 4 vCPUs (AMD EPYC).", "Together these used 52 vCPU-minutes."]}}